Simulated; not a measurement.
{"formula": "O", "space_group": "Fmmm", "property": "refractive index and optical absorption", "method": {"name": "r²SCAN+rVV10 by independent particles, moved to HSE06's gap, without excitons, local fields, phonons or spin–orbit coupling", "program": "dft", "known_error": "We have no test on magnets, and in our tests on 54 other crystals with direct gaps over 1.2 eV, it missed the refractive index measured below the gap by 3% on average."}, "notes": ["In a magnet one shift for all transitions is crude, and those within an ion's own shell, which colour many such crystals, are missing. Local fields, which are strong in a molecule or a molecular ion, would lower the index most along its bonds, and can halve the birefringence.", "The onsets rest on HSE06's gap, which is too narrow in such crystals, and leave out excitons, which lower a real edge and so take back much of that error, or reverse it. In our two tests, that gap lay 0.3 and 0.4 eV above the measured edge of absorption.", "The remaining notes are on the crystal's structure and ground state.", "Where the moments lie on non-metals, the gap in r²SCAN+rVV10 can be far narrower than a hybrid functional's.", "r²SCAN+rVV10 can choose the wrong magnetic order, or give one to a crystal that really has none."], "structure": {"cell": {"a": 3.337, "b": 4.446, "c": 7.376}, "sites": [["O", "8i", 0, 0, 0.0817]], "relaxed_in": "r²SCAN+rVV10", "starting_structure": "a calculated one from the Materials Project"}, "values": {"refractive_index_at_long_wavelengths": 1.54, "electronic_permittivity": 2.38, "refractive_index_at_589_nm": 1.57, "refractive_index_at_589_nm_by_polarisation": {"along a": 1.45, "along b": 1.57, "along c": 1.7}, "birefringence_at_long_wavelengths": 0.253, "birefringence_at_589_nm": 0.242, "abbe_number": 21, "onset_of_direct_absorption_at_1_per_μm_eV": 4.39, "onset_above_band_gap_eV": 0.02, "onset_of_direct_absorption_at_10_per_μm_eV": 4.73, "direct_absorption_at_589_nm_per_μm": 0, "efficiency_of_an_ideal_solar_cell_0.5_μm_thick_by_direct_absorption_percent": 0.0}, "measured": ["Measured on O2 (solid): refractive index 1.25 (4 K)."], "ground_state": {"method": "r²SCAN+rVV10", "program": "dft", "energy_above_hull_meV_per_atom": 0, "magnetic_order": "antiferromagnetic"}, "notes_on_the_results": {"notes": ["Every transition is moved up by 1.89 eV, which makes the least direct gap 4.37 eV, as in HSE06. That is also its band gap.", "The transition across r²SCAN+rVV10's least direct gap is weak: its Kane energy 2|p|²/m is 0.23 eV, as a mean over polarisations (0.68 along a, 0.00 along b and 0.00 along c). No transition at that point up to 3.0 eV higher has a mean Kane energy of 1 eV.", "Some polarisation reaches 1 per μm at 4.37 eV, and at 5.00 eV all of them do, a spread of 0.63 eV. By axis, it is first reached at 4.37 eV along a, 4.65 eV along b and 5.00 eV along c.", "Up to 11 eV, the mean ε₂, smoothed by 0.1 eV, has peaks of 5.4 at 5.1 eV and 13 at 9.6 eV.", "The mean indices, the absorption, its onsets and the efficiency are from n and k averaged over the three principal polarisations, whose permittivities are the eigenvalues of the complex tensor. The electronic permittivity is the mean of those eigenvalues in the static limit, and so needn't be the mean index squared.", "At photon energies where a polarisation has a negative ε₁ and an ε₂ under 0.05, it reflects light and hardly absorbs it, so its k counts as zero in the absorption, the onsets and the efficiency.", "The remaining notes are on the crystal's structure and ground state.", "The crystal's relaxation began in space group R-3m with 2 atoms in the primitive cell, and didn't keep that symmetry."]}, "run_times": {"this_property": ["HSE06 single point with band energies (4 atoms, 144 k-points, bands at 3 k-points, spin-polarised): 15 s on 16 vCPUs (Intel Xeon).", "r²SCAN+rVV10 single point with independent-particle optics, 2 runs (4 atoms, 756 k-points, spin-polarised): 23 s (1 k-point for the optics, 7 empty bands) and 21 min (13 empty bands, k·p interpolation between the k-points) on 4 vCPUs (Intel Xeon).", "Together these used 88 vCPU-minutes."]}}